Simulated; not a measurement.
{"formula": "Gd2Co2I", "space_group": "P-6m2", "property": "electric field gradients and quadrupole couplings", "method": {"name": "r²SCAN", "program": "dft", "known_error": "In our tests on 74 crystals, none a known magnet or with a U, 83 quadrupole couplings lay typically 10% from the measured ones, but small ones can be far off, and in four salts with nearly degenerate d orbitals Fe's Mössbauer splittings were mostly 1.6 to 3 times too large."}, "notes": ["The gradients are for atoms at rest. Vzz is the tensor's principal value of largest size. A coupling is the size of eQVzz/h, for the isotope's tabulated quadrupole moment Q (Stone, IAEA, INDC(NDS)-0833, 2021). A site's number counts its element's sites in the structure's order.", "Spin–orbit coupling is left out, which can move the gradients at and beside Gd and I. In our tests it moved some heavy elements' by next to nothing, and Bi's in Bi₂Se₃ by over half.", "The gradient at Gd is less sure than the known error says: in our tests on three metals, Gd's was 0.4 to 1.6 times the measured one.", "The gradients are those of the magnetic state, whose order, uneven filling of the orbitals or slight distortion can give a site a gradient or an asymmetry that the structure's symmetry forbids. Where it makes a site's atoms differ, the largest is given. An NQR line leaves out the hyperfine field of that order, which would split it.", "The remaining notes are on the crystal's structure and ground state.", "r²SCAN can give a metal moments that are too large, or that the real one lacks, and can choose the wrong order."], "caution": "Some of these results are doubtful; see the notes after them.", "values": {"sites": {"Gd": {"Vzz_1e21_V_per_m2": 1.21, "asymmetry": 0.0, "isotope": "155Gd", "quadrupole_coupling_size_MHz": 37.1, "highest_NQR_line_MHz": 18.5}, "Co1": {"Vzz_1e21_V_per_m2": 3.99, "asymmetry": 0.0, "isotope": "59Co", "quadrupole_coupling_size_MHz": 40.5, "highest_NQR_line_MHz": 8.67}, "Co2": {"Vzz_1e21_V_per_m2": 3.92, "asymmetry": 0.0, "isotope": "59Co", "quadrupole_coupling_size_MHz": 39.8, "highest_NQR_line_MHz": 8.52}, "I": {"Vzz_1e21_V_per_m2": 14.5, "asymmetry": 0.0, "Vzz_axis": "along c", "isotope": "127I", "quadrupole_coupling_size_MHz": 241, "highest_NQR_line_MHz": 72.4}}}, "structure": {"cell": {"a": 4.008, "c": 8.585}, "sites": [["Gd", "2g", 0, 0, 0.211], ["Co", "1c", "1/3", "2/3", 0], ["Co", "1e", "2/3", "1/3", 0], ["I", "1d", "1/3", "2/3", 0.5]], "relaxed_in": "r²SCAN", "starting_structure": "a calculated one from the Open Quantum Materials Database"}, "ground_state": {"method": "r²SCAN", "program": "dft", "energy_above_hull_meV_per_atom": 0, "magnetic_order": "antiferromagnetic", "kind_of_order_is_decided_in_this_method": false}, "notes_on_the_results": {"notes": ["By Löwdin's projections, I's p orbital along the axis of Vzz holds 1.70 electrons, and the two across it 1.80 each on average. These counts move charge from anions to cations, so they compare only between sites with like neighbours, and to about 0.03 electron. In our tests an imbalance of under 0.2 electron followed the gradient poorly.", "At Gd, Co1 and Co2, a coarser mesh of k-points may change the gradient by up to a quarter, or by 0.04 × 10²¹ V/m² where it is small.", "The remaining notes are on the crystal's structure and ground state.", "The magnetic order is undecided, since the lowest states are too close to rank with confidence."]}, "run_times": {"this_property": ["r²SCAN single point with electric field gradients, 2 runs (10 atoms, spin-polarised): 1.7 min (1,024 k-points) and 2.6 min (2,000 k-points) on 16 vCPUs (Intel Xeon).", "r²SCAN single point (10 atoms, 588 k-points, spin-polarised): 67 s on 16 vCPUs (Intel Xeon).", "Together these used 87 vCPU-minutes."]}}